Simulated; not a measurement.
{"formula": "SmOF", "space_group": "R-3m", "property": "point defect", "of": {"defect": "Sm vacancy"}, "method": {"name": "r²SCAN supercell at one k-point, searched from several starting structures in PBEsol, corrected for its size, and set against HSE06's band edges", "program": "VASP 6.6.1, with our DFT code for the band edges and the permittivity, our DFT code for the search for higher spins, and pydefect 0.10.1 for the correction"}, "notes": ["Charges from +3 to −3 were calculated, in a supercell of 66 atoms whose images lie 10.3 Å apart. There, at one mean-value k-point, away from Γ, VASP relaxed 59 defect structures with PBEsol, and then, with r²SCAN, the best at each charge that the defect held. A relaxation stops, often at its first step in the second functional, once it is predicted to gain under 4 meV more in the first or 8 meV in the second, and that gain is counted. One that runs out of steps may have up to 50 meV left. The size correction (after Kumagai and Oba) uses a static permittivity of 11.7 to 12.7 by axis.", "Aligned by the mean electrostatic potential, HSE06's valence-band top lies 0.71 eV below r²SCAN's, and its conduction-band bottom 0.40 eV above r²SCAN's, whose gap is 5.13 eV with the supercell's settings. The 4f electrons of Sm are held in the core, so any band edge, level or trapping that they would bring is left out. Unless it is said below, a deep level stays put while those edges move, so its depth changes by that edge's shift.", "The competing phases have Sm only as trivalent, so a real phase with another valence could raise the defect's least cost.", "At a charge of −1 or above, the vacancy's holes can bond the anions around it in many ways. So further starting structures brought those anions together, or moved one towards the empty site. The most promising new structures, if any, were also relaxed in r²SCAN, and count where it finds them clearly lower. A still lower one isn't ruled out.", "The remaining notes are on the crystal's structure and ground state.", "Sm is calculated as trivalent, with its 4f electrons held in the core, so their moment and levels are left out. Its PAW file is pslibrary's, regenerated with an added f projector that was set by agreement with VASP.", "Sm's empty 4f level may really lie below the conduction band, and narrow the gap.", "The gap in r²SCAN is usually too narrow, unless a real 4f level lies inside it."], "caution": "Some of these results are doubtful; see the notes after them.", "structure": {"cell": {"a": 3.898, "c": 19.401}, "sites": [["Sm", "6c", 0, 0, 0.2419], ["O", "6c", 0, 0, 0.1215], ["F", "6c", 0, 0, 0.3697]], "relaxed_in": "r²SCAN", "starting_structure": "a calculated one from the Materials Project"}, "values": {"host_band_gap_eV": 6.24, "stable_charges": null, "transition_levels": [{"charges": "+3/+2", "above_valence_band_eV": null, "below_conduction_band_eV": null}, {"charges": "+2/+1", "above_valence_band_eV": 1.02, "below_conduction_band_eV": 5.22}, {"charges": "+1/0", "above_valence_band_eV": 1.66, "below_conduction_band_eV": 4.58}, {"charges": "0/-1", "above_valence_band_eV": null, "below_conduction_band_eV": null}, {"charges": "-1/-2", "above_valence_band_eV": null, "below_conduction_band_eV": null}, {"charges": "-2/-3", "above_valence_band_eV": 1.95, "below_conduction_band_eV": 4.29}], "formation_energy_with_fermi_level_at_valence_band_top_eV": {"+3": null, "+2": 3.21, "+1": 4.23, "0": 5.88, "-1": null, "-2": 9.39, "-3": 11.34}, "formation_energy_with_fermi_level_in_mid_gap_eV": 1.98, "growth_for_these_energies": {"favours_the_defect": "most", "chemical_potentials_from_elements_at_0_K_eV": {"Sm": -8.08}, "in_equilibrium_with": ["O₂ gas at 1000 K and 1 bar", "solid SmF₃ from the Materials Project"]}, "opposite_growth": {"chemical_potentials_from_elements_at_0_K_eV": {"Sm": 0.0}, "in_equilibrium_with": ["elemental Sm"], "adds_to_formation_energy_eV": 8.08}, "unpaired_electrons_outside_4f_shells": {"+3": 2, "+2": 1, "+1": 0, "0": 1, "-1": 0, "-2": 1, "-3": 0}}, "ground_state": {"method": "r²SCAN", "program": "our DFT code", "energy_above_hull_meV_per_atom": 0, "magnetic_order_without_4f_moments": "none"}, "notes_on_the_results": {"notes": ["At a charge of −3, its 4 nearest O (at first 2.33 Å away) move about 0.25 Å outwards, and its 4 nearest F (at first 2.49 Å away) move about 0.2 Å outwards. At a charge of −2, with one unpaired electron and 67% of the atoms' spin on one O, its 4 nearest O (at first 2.33 Å away) move about 0.2 Å outwards, and its 4 nearest F (at first 2.49 Å away) move about 0.2 Å outwards. At a charge of 0, with one unpaired electron and 88% of the atoms' spin on two O, one O atom nearby moves 1.4 Å towards the site, and then has 1 O at 1.36 Å. At a charge of +1, one O atom nearby moves 2.4 Å, into the empty site, and then has 2 O at 1.45 to 1.48 Å. At a charge of +2, with one unpaired electron and 69% of the atoms' spin on two O, one O atom nearby moves 2.5 Å, into the empty site, and then has 2 O at 1.35 to 1.41 Å.", "Where a closed shell's last filled and first empty orbitals lay close in energy and were at least partly localised, our DFT code relaxed it in r²SCAN both without spin and as a triplet. For the charge of +3, where they lay 0.21 eV apart, the triplet was then relaxed in VASP too, and there it lies 0.57 eV lower than the closed shell, and so takes its place. No state with opposed spins and no net moment was sought.", "The following capture's numbers are only for information, and aren't settled, since the energy of one of its two charges isn't. At a charge of 0 the defect can capture an electron from the conduction-band bottom, which frees 4.27 eV. The atoms then move, by 3.0 amu^½ Å in mass-weighted distance, and give 1.47 eV to phonons, so the emission peaks at 2.80 eV. Of that relaxation, 0.42 eV is the correction for the cell's size, mostly for the ions' polarisation beyond it. The motion and its forces are only those within the cell. By the forces that set off that motion, the phonons' mean energy is 80 meV, and so the Huang–Rhys factor is 18. That makes the band 0.81 eV wide at half its height in the cold, and 0.85 eV at 300 K. The two states' parabolas cross 1.3 eV up, which is the classical barrier to capture without light. Any error in HSE06's gap passes into these energies. This capture is at the level (0/−1), 1.97 eV above the valence-band top and 4.27 eV below the conduction-band bottom. That isn't among the levels above, since the state at a charge of −1 seems to miss being stable by 0.22 eV (which isn't settled) where it comes nearest. In that state, one O atom nearby moves 1.5 Å, and then has 1 O at 1.49 Å.", "This method gives each carrier all of its band edge's move from r²SCAN to HSE06, or none of it, though a carrier may really take a part. Carriers that several atoms near the defect share are given none, which may leave the calculated state too low at a charge of +3, +2 and −2. So the energy at a charge of +3 turns on that, and isn't settled. That leaves the list of stable charges and the level (+3/+2) unsettled.", "The closed shell at a charge of −1 came out unstable beside a stable open one, from whose structure it wasn't started. So a lower form or spin of it may have been missed, and its energy and levels aren't settled.", "These numbers aren't settled, and are only for information. The charges that came out stable are +3, +2, +1, 0, −2 and −3. With the Fermi level at the valence-band top, the formation energy came out at 2.65 eV at a charge of +3 and 7.86 eV at −1. Counted from the valence-band top, the runs put the level (+3/+2) at 0.55 eV and the level (0/−2) at 1.75 eV.", "F₂ and O₂ are taken as no richer than at 1000 K and 1 bar, and all else is at 0 K. With the Fermi level less than 2.46 eV below the conduction-band bottom its energy is below zero, so it would form until it had pushed the Fermi level back.", "The size correction reaches 2.0 eV, so the energy at a charge of −3 is less sure. By this method, the last hole at a charge of +3 is bound hardly more deeply, if at all, than one that traps itself in the perfect crystal, which gains 0.76 eV with its self-interaction avoided. So it may belong or pass to the host, and that charge may not be stable. Its structure at a charge of +3 isn't described here, and may differ by bonds that are broken or made. Only the nearest neighbours are listed, so longer bonds may be left out. HSE06 often makes so wide a gap too narrow, by a few tenths of an eV or, in the widest, by over 2 eV, so levels may lie further from one edge or both than is given, and one just inside the true gap may be missed. The edges' error also passes into the formation energies of charged states, and of those with a shallow or localised carrier."], "on_the_method": {"known_error": "This sort of defect wasn't checked systematically, but donors' levels deeper than 0.1 eV were 0.4 eV from measured ones on average, and anion vacancies' 0.6 eV; formation energies were 0.5 eV off for Schottky and Frenkel pairs, nearly all in halides, and a like calculation of neutral oxygen vacancies was 0.8 eV off."}}, "run_times": {"this_property": ["Our DFT code, r²SCAN single point (6 atoms, 108 k-points): 3 s on 4 vCPUs (Intel Xeon 6975P-C).", "Our DFT code, HSE06 single point with band energies (6 atoms, 64 k-points, bands at 2 k-points): 18 s on 16 vCPUs (Intel Xeon).", "Our DFT code, r²SCAN single point with band energies (6 atoms, 256 k-points, bands at 4 k-points): 9 s on 4 vCPUs (Intel Xeon Platinum 8259CL).", "Our DFT code, r²SCAN DFPT Γ-point phonons, permittivity and Born charges with their ground state (6 atoms, 108 k-points): 70 s on 4 vCPUs (AMD EPYC).", "pydefect, finite-size charge corrections, 67 runs: 1 to 4 s each on 4 vCPUs, summing to 2.5 min.", "Our DFT code, r²SCAN relaxation of a supercell's atoms, to compare its spins, 2 runs (65 atoms, 1 k-point): 88 s (4 steps) and 5.5 min (spin-polarised, 7 steps) on 4 vCPUs (Intel Xeon).", "Its runs, timed or not, include those on the perfect crystal, and any on an element, but not those behind its hull of competing phases."]}}